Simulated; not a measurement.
{"material": "amorphous SiO₂/largely crystalline HfO₂ with an oxide layer of 50% Pb and 50% Sr", "family": "dipole layers between amorphous silica and largely crystalline hafnia", "design": {"dopant": "Sr", "codopant": "Pb", "share": 50}, "added_cations_1e14_per_cm2": {"Pb": 3.63, "Sr": 3.63}, "method": "Learned potentials made this structure. NEP89 quenched the two films, and PET-MAD relaxed them, and then, with every mass set to 25 u, melted the middle of the stack at 5000 K, held it at 3200 K for 4.5 ps, cooled it to 1400 K in 9 ps and then to 100 K, and relaxed it. r²SCAN at 500 eV (PAW, Γ point, dipole correction) then relaxed it for up to 12 steps, towards 0.12 eV/Å. Atoms tagged 0 stayed where the potentials put them, and those tagged 2 moved as one body. The undoped stacks' and crystalline oxides' values were calculated beforehand in the DFT code, with the same PAW files. A threshold shift is the vacuum step of a blank, which is the same stack with a layer of HfO₂, less this stack's.", "check_against_measurements": "This method missed its check: for six elements, differences between mean shifts were 0.32 V off, where 0.25 was allowed and predicting no change gives 0.44. That supports a large change's direction, and not its size. The other quantities are unchecked. No measured shift was compared for Pb. Measured with Sr alone, in other stacks: the most negative of five caps of unknown dose (Kirsch et al., Applied Physics Letters, 2008), whose shifts were 0.25 to 0.6 V in size (Sivasubramani et al., VLSI Symposium 2007).", "limits": "There is no silicon channel, gate metal or fixed charge, and the layer was put at the interface by hand. The potentials have no explicit long-range electrostatics. PET-MAD's energies favour large dipoles more than r²SCAN's do, so it probably exaggerates differences between layers. The slab's free faces can set its gap. The melt's height is fixed by an assumed volume for each oxide, which the added thickness mostly repeats.", "note": "This is one small glass. Its step scatters from glass to glass by 0.6 to 1.2 V, depending on the layer, so only the mean of many is a prediction. A state's shares are as the DFT code divides it among the atoms, and another division would give other shares.", "zero_of_the_shifts": "The blank only adds HfO₂ to HfO₂, which should shift nothing, yet its vacuum step lies 0.26 ± 0.05 V from that of the stack with no layer, for an unknown cause. So the zero of these shifts is unsure by about that much, and those from the blank were mostly more negative than the measured ones.", "threshold_shift_of_all_cells_V": {"mean": -1.064, "standard_error": 0.081, "cells": 126, "mean_from_the_stack_with_no_layer": -0.791}, "r2SCAN": {"vacuum_step_hafnia_less_silica_eV": -0.144, "slab_gap_eV": 3.643, "highest_filled_state_shares": {"O": 0.93, "Si": 0.0, "Hf": 0.04, "Sr": 0.03, "Pb": 0.0}, "lowest_empty_state_shares": {"O": 0.35, "Si": 0.02, "Hf": 0.02, "Sr": 0.04, "Pb": 0.57}, "threshold_shift_V": -1.532, "largest_force_left_eV_per_angstrom": 0.163, "dopants": {"Pb": {"effective_coordination_number": 3.24, "oxygen_bond_angstrom": 2.303, "share_of_its_oxygens_on_Si": 0.83, "share_of_its_oxygens_on_Hf": 0.33}, "Sr": {"effective_coordination_number": 4.35, "oxygen_bond_angstrom": 2.491, "share_of_its_oxygens_on_Si": 0.33, "share_of_its_oxygens_on_Hf": 0.67}}, "Si_O_Si_bridges": 42, "oxygens_on_one_Si": 11, "O_O_bonds": 0}, "structure_from_the_learned_potentials": {"cell_angstrom": [10.5, 10.5, 29.0], "elements": "O O O O Si O O Si Si Si O O Si O O O O Si Si O O O O O Si Si O Si O O O O O Si Si Si O Si Si Si Si O O O O O O Si O O O O O O O O O O Si Si Si O O Si O O Si O O O Si O O O Hf O O Hf O O O Hf O O Hf O Hf Hf O O O O Hf Hf Hf O O O Hf Hf O O O O O O O Hf Hf Hf Hf O O Hf Hf O O O O Hf O O Hf Hf O Hf O Hf O O O Hf O O O O O O Hf O O O O O Sr Pb Sr Pb Sr O O O O O O Pb Sr O Pb O", "tags": "0100101111100111011011101001101010000000011100100110101000010000011011102121121212222122211211122112222222111111122211111211211212121212222212111111111111111111", "positions_angstrom": [[6.782, 2.084, 7.248], [0.78, 7.938, 11.859], [2.41, 1.189, 8.045], [6.141, 0.869, 5.008], [1.594, 6.609, 11.652], [6.708, 7.78, 6.276], [5.816, 7.529, 11.7], [0.036, 2.061, 10.681], [10.42, 5.033, 9.537], [6.189, 8.733, 12.789], [2.966, 3.695, 12.165], [4.824, 8.987, 5.129], [7.979, 6.825, 6.694], [5.102, 2.193, 11.732], [4.815, 6.165, 9.558], [1.119, 5.773, 10.317], [10.348, 5.186, 7.93], [2.47, 0.432, 9.481], [8.705, 7.357, 9.583], [9.706, 1.882, 7.65], [1.466, 1.3, 10.398], [7.738, 8.772, 13.334], [9.056, 5.87, 10.032], [5.014, 4.557, 7.445], [5.25, 0.757, 10.952], [10.426, 5.354, 6.314], [1.465, 5.712, 5.862], [2.549, 4.615, 13.499], [2.082, 9.393, 9.112], [2.702, 5.34, 8.14], [10.375, 3.486, 9.922], [10.083, 3.88, 5.758], [10.408, 2.192, 12.247], [9.359, 0.531, 8.484], [7.016, 2.098, 5.635], [4.957, 0.007, 5.736], [5.346, 5.989, 5.186], [6.513, 0.741, 8.105], [1.21, 9.049, 7.768], [5.143, 7.518, 5.796], [9.977, 2.309, 6.104], [8.56, 8.545, 10.528], [0.084, 1.396, 14.882], [1.359, 5.652, 12.994], [9.336, 6.486, 5.819], [7.905, 10.429, 8.123], [3.817, 0.319, 10.348], [2.366, 6.455, 7.013], [0.948, 1.643, 5.769], [5.815, 10.166, 12.007], [6.168, 1.032, 9.649], [7.331, 5.355, 6.884], [0.49, 9.838, 18.486], [8.602, 1.874, 5.295], [4.031, 3.632, 9.762], [1.222, 7.476, 7.558], [6.362, 3.542, 5.235], [3.753, 7.246, 6.659], [2.174, 0.802, 6.449], [4.763, 6.413, 11.191], [5.979, 4.816, 6.164], [10.334, 9.829, 8.043], [5.356, 10.391, 7.334], [4.13, 4.898, 8.761], [1.809, 9.721, 6.421], [3.223, 6.79, 11.529], [4.367, 3.594, 11.365], [3.577, 0.885, 5.628], [9.454, 0.999, 10.03], [5.217, 4.926, 11.742], [0.332, 0.025, 15.733], [8.545, 7.534, 8.014], [7.567, 5.582, 22.166], [4.091, 4.468, 18.363], [2.315, 6.701, 22.462], [2.275, 6.98, 20.345], [9.415, 5.89, 16.306], [9.317, 1.449, 22.463], [5.819, 0.276, 16.326], [7.564, 8.108, 21.973], [9.243, 9.539, 20.183], [4.065, 4.117, 23.562], [4.057, 2.861, 21.979], [5.815, 8.073, 23.925], [2.314, 1.452, 22.464], [7.494, 7.14, 18.189], [5.817, 6.7, 22.457], [4.064, 9.366, 23.56], [2.318, 5.267, 23.992], [2.365, 9.486, 20.029], [5.738, 9.492, 19.992], [0.562, 8.107, 21.976], [7.515, 8.376, 19.842], [2.278, 0.404, 18.514], [4.059, 3.056, 19.825], [5.818, 5.265, 23.986], [0.563, 2.858, 21.981], [7.548, 9.792, 18.337], [5.787, 0.417, 18.478], [5.816, 1.45, 22.462], [9.316, 2.822, 23.934], [2.313, 8.074, 23.932], [5.815, 0.014, 23.989], [2.316, 0.016, 23.99], [4.065, 0.335, 22.17], [7.565, 2.858, 21.978], [5.785, 1.654, 20.262], [9.315, 6.006, 18.3], [7.424, 2.997, 19.856], [0.681, 2.992, 19.887], [4.046, 8.326, 19.825], [5.856, 6.976, 20.312], [7.887, 4.633, 18.83], [0.565, 9.363, 23.561], [7.566, 9.362, 23.559], [9.316, 0.012, 23.99], [2.01, 5.155, 16.748], [2.304, 1.66, 20.278], [2.325, 4.191, 20.059], [9.242, 0.412, 18.657], [9.316, 6.986, 20.233], [7.566, 0.333, 22.172], [2.344, 5.68, 18.613], [5.852, 5.653, 18.592], [9.314, 8.071, 23.928], [0.57, 8.366, 19.875], [5.776, 4.17, 20.09], [7.567, 4.116, 23.559], [4.018, 9.698, 18.12], [9.314, 5.265, 23.988], [7.5, 1.786, 18.265], [0.566, 4.114, 23.565], [4.022, 1.745, 18.257], [5.814, 2.825, 23.93], [0.594, 1.855, 18.25], [0.566, 0.331, 22.171], [0.567, 5.58, 22.172], [2.314, 2.825, 23.935], [9.317, 6.699, 22.459], [4.057, 8.11, 21.976], [0.133, 4.524, 18.747], [4.064, 5.584, 22.171], [0.319, 9.185, 14.832], [9.383, 0.074, 16.589], [4.131, 4.0, 16.048], [9.764, 9.474, 12.36], [0.979, 6.936, 15.455], [4.048, 9.521, 15.716], [7.235, 7.005, 15.612], [5.406, 8.49, 14.171], [0.673, 7.114, 18.25], [1.922, 3.468, 14.472], [1.817, 0.207, 16.453], [4.044, 6.944, 18.369], [6.001, 5.366, 16.654], [7.662, 0.526, 15.096], [0.254, 3.502, 16.303], [3.712, 5.402, 14.2], [1.691, 1.517, 13.354], [9.303, 1.945, 20.258]]}, "structure_after_r2SCAN": {"cell_angstrom": [10.5, 10.5, 29.0], "elements": "O O O O Si O O Si Si Si O O Si O O O O Si Si O O O O O Si Si O Si O O O O O Si Si Si O Si Si Si Si O O O O O O Si O O O O O O O O O O Si Si Si O O Si O O Si O O O Si O O O Hf O O Hf O O O Hf O O Hf O Hf Hf O O O O Hf Hf Hf O O O Hf Hf O O O O O O O Hf Hf Hf Hf O O Hf Hf O O O O Hf O O Hf Hf O Hf O Hf O O O Hf O O O O O O Hf O O O O O Sr Pb Sr Pb Sr O O O O O O Pb Sr O Pb O", "tags": "0100101111100111011011101001101010000000011100100110101000010000011011102121121212222122211211122112222222111111122211111211211212121212222212111111111111111111", "positions_angstrom": [[6.782, 2.084, 7.248], [0.448, 7.734, 11.965], [2.41, 1.189, 8.045], [6.141, 0.869, 5.008], [1.398, 6.498, 11.75], [6.708, 7.78, 6.276], [5.499, 7.548, 11.777], [-0.039, 2.045, 10.665], [10.324, 4.986, 9.535], [5.982, 8.75, 12.779], [2.826, 3.566, 12.18], [4.824, 8.987, 5.129], [7.979, 6.825, 6.694], [5.073, 2.224, 11.722], [4.745, 6.175, 9.585], [1.002, 5.659, 10.387], [10.348, 5.186, 7.93], [2.431, 0.446, 9.491], [8.564, 7.307, 9.591], [9.706, 1.882, 7.65], [1.403, 1.308, 10.38], [7.492, 8.54, 13.276], [8.951, 5.817, 9.99], [5.014, 4.557, 7.445], [5.218, 0.798, 10.932], [10.426, 5.354, 6.314], [1.465, 5.712, 5.862], [2.382, 4.374, 13.581], [2.074, 9.399, 9.114], [2.702, 5.34, 8.14], [10.244, 3.435, 9.867], [10.083, 3.88, 5.758], [10.285, 2.223, 12.216], [9.359, 0.531, 8.484], [7.016, 2.098, 5.635], [4.957, 0.007, 5.736], [5.346, 5.989, 5.186], [6.513, 0.741, 8.105], [1.21, 9.049, 7.768], [5.143, 7.518, 5.796], [9.977, 2.309, 6.104], [8.229, 8.456, 10.528], [-0.496, 1.178, 14.756], [1.311, 5.544, 13.103], [9.336, 6.486, 5.819], [7.905, 10.429, 8.123], [3.779, 0.365, 10.349], [2.366, 6.455, 7.013], [0.948, 1.643, 5.769], [5.788, 10.188, 11.951], [6.136, 1.068, 9.629], [7.331, 5.355, 6.884], [-0.562, 9.567, 18.45], [8.602, 1.874, 5.295], [3.987, 3.65, 9.778], [1.222, 7.476, 7.558], [6.362, 3.542, 5.235], [3.753, 7.246, 6.659], [2.174, 0.802, 6.449], [4.541, 6.41, 11.203], [5.979, 4.816, 6.164], [10.334, 9.829, 8.043], [5.356, 10.391, 7.334], [4.13, 4.898, 8.761], [1.809, 9.721, 6.421], [3.008, 6.768, 11.54], [4.237, 3.578, 11.402], [3.577, 0.885, 5.628], [9.404, 0.963, 10.028], [5.018, 4.952, 11.813], [-0.497, -0.182, 15.653], [8.545, 7.534, 8.014], [6.455, 5.278, 22.096], [2.962, 4.195, 18.366], [1.203, 6.397, 22.393], [1.161, 6.672, 20.233], [8.275, 5.442, 16.184], [8.205, 1.146, 22.394], [4.449, 0.223, 16.319], [6.453, 7.804, 21.904], [8.111, 9.242, 20.032], [2.953, 3.814, 23.493], [2.945, 2.557, 21.91], [4.703, 7.77, 23.856], [1.203, 1.149, 22.394], [6.353, 6.78, 18.099], [4.705, 6.396, 22.388], [2.952, 9.063, 23.491], [1.206, 4.963, 23.923], [1.289, 9.174, 20.005], [4.687, 9.186, 19.904], [-0.55, 7.804, 21.907], [6.425, 8.059, 19.719], [1.211, 0.112, 18.541], [2.935, 2.779, 19.815], [4.706, 4.962, 23.916], [-0.549, 2.555, 21.912], [6.458, 9.488, 18.109], [4.7, 0.148, 18.447], [4.704, 1.146, 22.393], [8.204, 2.519, 23.864], [1.201, 7.771, 23.862], [4.703, -0.29, 23.919], [1.204, -0.288, 23.92], [2.953, 0.032, 22.101], [6.453, 2.554, 21.909], [4.677, 1.346, 20.207], [8.192, 5.686, 18.185], [6.342, 2.67, 19.812], [-0.428, 2.718, 19.801], [2.969, 8.002, 19.762], [4.753, 6.682, 20.265], [6.901, 4.337, 18.964], [-0.547, 9.059, 23.491], [6.454, 9.059, 23.49], [8.204, -0.291, 23.921], [0.998, 4.913, 16.605], [1.187, 1.38, 20.245], [1.201, 3.908, 20.011], [8.164, 0.116, 18.51], [8.224, 6.692, 20.126], [6.454, 0.029, 22.102], [1.23, 5.372, 18.512], [4.766, 5.309, 18.604], [8.203, 7.768, 23.859], [-0.536, 8.054, 19.79], [4.686, 3.853, 20.058], [6.455, 3.812, 23.489], [2.944, 9.389, 18.101], [8.203, 4.962, 23.918], [6.393, 1.482, 18.19], [-0.546, 3.811, 23.496], [2.92, 1.478, 18.249], [4.702, 2.522, 23.861], [-0.389, 1.598, 18.154], [-0.546, 0.028, 22.101], [-0.544, 5.276, 22.102], [1.202, 2.521, 23.866], [8.206, 6.395, 22.389], [2.945, 7.806, 21.907], [-0.887, 4.258, 18.604], [2.953, 5.28, 22.102], [-0.434, 8.97, 14.766], [8.565, -0.059, 16.471], [3.275, 3.22, 16.262], [9.417, 9.359, 12.447], [-0.216, 6.676, 15.456], [2.961, 9.133, 15.832], [5.872, 5.977, 15.216], [5.129, 8.795, 14.17], [-0.469, 6.847, 18.108], [1.551, 3.243, 14.424], [0.98, -0.12, 16.444], [2.985, 6.652, 18.272], [5.115, 4.589, 16.826], [6.372, 0.073, 15.201], [-0.657, 3.221, 16.176], [3.659, 4.881, 14.38], [1.291, 1.277, 13.438], [8.221, 1.627, 20.149]]}, "run_times": ["melt and quench of 2 cells with the learned potential PET-MAD, 64 runs (160 atoms): 3,573 to 6,079 s each on 4 vCPUs (AMD EPYC, Intel Xeon).", "r²SCAN relaxation, 128 runs (160 atoms): 104 to 586 s each on 16 vCPUs (AMD EPYC, Intel Xeon).", "HSE06 single point, 4 runs (160 atoms): 405 to 635 s each on 16 vCPUs (AMD EPYC)."]}